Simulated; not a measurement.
{"series": "Guests put into the same voids of amorphous Ta₄N, in which only the guest changes", "guest": "Si", "host": "amorphous Ta₄N", "what": "One extra Si atom, put in turn into each cell's roomiest void and the roomiest that lies 4.5 Å or more from that, and the lowest way that was found out of the place in which it comes to rest. That can be the site of a host atom, which it has pushed away. These are single hops, often uphill or with neighbours moving too, and not a path across the film.", "method": "Plane-wave PAW DFT in our DFT code, in neutral cells at the host's own lattice, with a Gaussian smearing of 0.1 eV and no vibrational terms. r²SCAN relaxed the atoms to about 0.025 eV/Å, and ran climbing-image elastic bands to 0.06, at the one k-point (¼, ¼, ¼) and without the program's default test that a top has only one unstable direction. Its energies are single points with a search for lower electronic states, on a shifted 2×2×2 mesh, with a smooth cutoff centred on 510 eV, and are extrapolated to no smearing. PBEsol and RPBE have the same structures, scaled to the host's volume in that functional, with no relaxation or search of their own, so a very low barrier can come out negative. They start from r²SCAN's state, or for a foreign guest from V to Ni afresh, with a moment on it.", "search": "The learned potential PET-MAD-S 1.6 let the guest fall, up to six times, to any lower state that it found within 2 Å or behind a barrier under 0.3 eV. It then pulled it in up to 16 directions until it rested in a well 2 Å or more away, and relaxed up to six of those paths. r²SCAN ran up to four of the lowest. From r²SCAN's start, another learned potential then made bands to up to 32 points around the guest, and r²SCAN ran up to three of the lowest. Where r²SCAN met a lower start, both searches proposed again from there, for up to six rounds in all. r²SCAN's lowest band from the last start that moves the guest 1.8 Å or more is given, with any that ends in a well preferred. In 1 of the voids a like guest's result pointed to a much lower path or site, so its path, or its whole structure with this guest in its place, was tried too, with more rounds from any lower start. ", "definitions": "The solution energy is the cell's with the guest, less the host's and that of an atom of the guest's element. Where the host relaxed to a lower state once the guest was taken out, that state is the reference (host_settled_by_eV). The barrier is the path's top over its start, and the top over the element is the sum of those two. Any settling of the glass along the path counts in its top and end. An element's reference is its crystal, relaxed in each functional: diamond-type Si. A rate is (kT/h) exp(−barrier/kT), with that prefactor assumed, for a guest that is already at the start. It ignores the hop back, and so is no rate of diffusion. Neighbours lie within 0.45 Å of the sum of the two covalent radii. Charges and volumes are Bader's, and are null where the program warned of unstable basins at or beside the guest, and for Be, whose charges proved erratic. Moments are Hirshfeld's, and in a host that is otherwise no magnet a small one on the cell alone may be an artefact. atoms_near lists those within 3.6 Å of the guest, by their x, y and z from it in Å. band is at the one k-point, and gives each image's distance of the guest from its start in Å, and its energy in eV. Of the other bands, an unfinished one was usually stopped as too high, so its top is no saddle, and one to no well ends under 0.05 eV below its top. band's_warnings are the program's own codes. estimated_change_at_a_relaxed_volume_eV comes from the pressures and the bulk modulus, and isn't included in any value.", "lab_check": "This missed its check. It rests on three loose measurements of Cu's activation energy, with a mark of 25% on average. The last probably includes the energy of solution, and our mean top over the element is 58% under it. We found no value that we could use for amorphous Ta–N, Ta–Si–N, Ti–Si–N, W–N or a carbide. In 32 scored cases in metallic glasses the same barrier was on average 53% off, and too low in all. So these single hops' barriers and rates shouldn't be taken for those of long-range diffusion. No solution energy was checked.", "known_errors": "Sites differ, so in nitrides and carbides a case's mean solution energy has a standard error of about 0.24 eV (34% of its typical size), and its mean barrier one of 0.23 eV (18%). In other hosts those are 0.16 eV (26%) and 0.18 eV (16%). A missed path leaves a barrier too high, and a missed site leaves a solution energy too high and usually its barrier too low. A settling of the glass that no run exposed counts as binding, and leaves a solution energy too low. The later rounds of the search lowered the first round's top by over 0.1 eV in 161 of 791 voids. In 5% of hops the motion across the top is chiefly the host's, so the barrier of the guest's own step may differ. In 15 cases, a search twice as hard from another seed moved 90 solution energies by a mean of 0.24 eV (31% of their mean size): 22 down and 14 up by over 0.1 eV, and at worst by 2.0. It moved 88 barriers by a mean of 0.29 eV (22% of their mean size): 22 down and 24 up by over 0.1 eV, and at worst by 2.5. It moved those 15 cases' mean barriers by a mean of 0.16 eV (12% of their mean size). Going from the one k-point to the mesh moved 1309 barriers of voids and vacancies by a mean of 0.05 eV (5% of their mean size), and a 3×3×3 mesh then moved 16 voids' barriers by a mean of 0.02 eV (1% of their mean size). VASP's r²SCAN, on the same structures, differed from 23 barriers by a mean of 0.005 eV (0.5% of their mean size). The test of a top's order left 13 voids' barriers unchanged, 12 of them in metallic glasses. Three more, in trial cells of nitrides, gave no comparison, as the repeat found a lower start. No larger cell was tried.", "the_host": {"cells": "3 periodic cells with no surface, chosen from four or five for a low energy and no strong Bragg peak, though so small a cell can be partly ordered or demixed. Learned potentials quenched them from the melt (NEP89, under 1 GPa, at about 200 K/ps; PET-MAD-S 1.6 at about 300 K/ps), with springs to keep hot anions from pairing. The learned PET-MAD-S 1.6 annealed each briefly and kept whichever of 650 or more local disturbances, swaps of unlike atoms among them, lowered it, and r²SCAN relaxed it to about zero stress. Such a glass can still settle further, and a deposited film can be more porous, less pure or crystalline.", "atoms_in_a_cell": {"N": 20, "Ta": 80}, "in_r²SCAN_without_spin": {"density_g_cm3": 15.5, "one_cell's_rough_bulk_modulus_GPa": 220, "states_at_the_Fermi_level_per_eV_and_atom": 0.56, "mean_Bader_charges_e": {"N": -1.79, "Ta": 0.45}}}, "over_the_voids": {"solution_energy_eV": {"count": 6, "mean": {"r²SCAN": -1.58, "PBEsol": -1.67, "RPBE": -1.44}, "r²SCAN's_range": [-3.1, -0.07], "r²SCAN's_standard_error": 0.44, "methods'_agreement_beyond_0.05_eV": {"on_each_member's_sign": {"agree": 6, "disagree": 0}, "on_each_pair's_order": {"agree": 15, "disagree": 0}}}, "barrier_eV": {"count": 6, "mean": {"r²SCAN": 2.39, "PBEsol": 2.29, "RPBE": 2.2}, "r²SCAN's_range": [0.8, 3.6], "r²SCAN's_standard_error": 0.37, "methods'_agreement_beyond_0.05_eV": {"on_each_member's_sign": {"agree": 6, "disagree": 0}, "on_each_pair's_order": {"agree": 12, "disagree": 0, "too_close_to_tell": 3}}}, "top_over_the_element_eV": {"count": 6, "mean": {"r²SCAN": 0.81, "PBEsol": 0.62, "RPBE": 0.76}, "r²SCAN's_range": [0.21, 1.83], "r²SCAN's_standard_error": 0.23, "methods'_agreement_beyond_0.05_eV": {"on_each_member's_sign": {"agree": 6, "disagree": 0}, "on_each_pair's_order": {"agree": 14, "disagree": 0, "too_close_to_tell": 1}}}}, "voids": [{"cell": 1, "solution_energy_eV": {"r²SCAN": -1.71, "PBEsol": -1.83, "RPBE": -1.61}, "barrier_eV": {"r²SCAN": 2.35, "PBEsol": 2.23, "RPBE": 2.21}, "top_over_the_element_eV": {"r²SCAN": 0.65, "PBEsol": 0.4, "RPBE": 0.6}, "end_over_start_eV": {"r²SCAN": 0.82, "PBEsol": 0.73, "RPBE": 0.82}, "log10_of_the_hop's_rate_per_s": {"100 °C": {"r²SCAN": -18.9, "PBEsol": -17.2, "RPBE": -17.0, "spread": 1.9}, "400 °C": {"r²SCAN": -4.5, "PBEsol": -3.6, "RPBE": -3.4, "spread": 1.1}}, "in_r²SCAN": {"start's_distance_from_the_void_Å": 0.7, "at_the_start": {"neighbours": {"Ta": {"count": 10, "shortest_Å": 2.58, "mean_Å": 2.82}}, "charge_e": -1.23, "volume_Å³": 18.4, "moment_μB": 0.0, "atoms_near": "Ta -1.22 -2.16 0.69; Ta 1.34 2.08 0.78; Ta 2.61 -0.26 -0.47; Ta -1.41 2.31 -0.19; Ta -1.15 0.13 -2.50; Ta -1.39 0.44 2.50; Ta 1.22 -0.98 2.43; Ta -2.89 -0.13 -0.36; Ta 0.62 -1.94 -2.20; Ta 1.55 -2.80 0.17; N -2.78 1.26 1.11; Ta 1.05 2.25 -2.16; N -0.82 -1.63 2.76; N 2.16 -0.34 -2.53; N 0.26 3.46 -0.55"}, "host_atoms_displaced_over_1_Å_at_the_start": {"N": 3}, "rise_in_the_cell's_pressure_on_insertion_GPa": 1.65, "estimated_change_at_a_relaxed_volume_eV": {"solution_energy": -0.06, "barrier": -0.02}, "at_the_top": {"neighbours": {"Ta": {"count": 7, "shortest_Å": 2.38, "mean_Å": 2.62}}, "charge_e": -1.16, "volume_Å³": 18.2, "moment_μB": 0.0, "atoms_near": "Ta 0.35 -2.35 0.17; Ta 0.17 2.30 -0.72; Ta 0.36 0.16 2.58; Ta -2.41 0.23 -1.10; Ta 0.19 0.01 -2.68; Ta -1.62 1.66 1.44; Ta 2.73 -0.21 -0.70; N 0.59 -2.03 2.30; N -1.94 2.35 -0.70; Ta -1.61 -2.00 2.47"}, "moving_most_across_the_top": "the guest", "at_the_end": {"neighbours": {"Ta": {"count": 9, "shortest_Å": 2.49, "mean_Å": 2.72}}, "charge_e": -1.26, "volume_Å³": 17.4, "moment_μB": 0.0}, "jump_Å": 3.23, "neighbours_left_behind": 6, "other_atoms_that_moved_over_1_Å": ["N 1.8", "N 1.3", "Ta 1.3", "Ta 1.3", "Ta 1.2", "Ta 1.0", "Ta 1.0"], "band": [[0.0, 0.0], [0.2, 1.22], [0.1, 0.54], [0.6, 1.07], [0.8, 1.52], [1.5, 1.66], [1.4, 1.66], [1.5, 2.29], [2.2, 2.07], [2.8, 1.3], [3.2, 0.67]], "other_bands'_tops_eV": ["2.65 (unfinished)", "2.84 (unfinished)", "2.97 (unfinished)", "3.03 (unfinished)", "3.07 (unfinished)"], "moved_with_spin": false, "rise_in_the_cell's_pressure_from_start_to_top_GPa": 0.3}}, {"cell": 1, "solution_energy_eV": {"r²SCAN": -1.58, "PBEsol": -1.69, "RPBE": -1.4}, "barrier_eV": {"r²SCAN": 2.53, "PBEsol": 2.4, "RPBE": 2.33}, "top_over_the_element_eV": {"r²SCAN": 0.95, "PBEsol": 0.71, "RPBE": 0.93}, "end_over_start_eV": {"r²SCAN": 0.76, "PBEsol": 0.56, "RPBE": 0.7}, "log10_of_the_hop's_rate_per_s": {"100 °C": {"r²SCAN": -21.3, "PBEsol": -19.5, "RPBE": -18.6, "spread": 2.7}, "400 °C": {"r²SCAN": -5.8, "PBEsol": -4.8, "RPBE": -4.3, "spread": 1.5}}, "in_r²SCAN": {"start's_distance_from_the_void_Å": 0.9, "at_the_start": {"neighbours": {"Ta": {"count": 8, "shortest_Å": 2.52, "mean_Å": 2.61}}, "charge_e": -1.34, "volume_Å³": 17.1, "moment_μB": 0.0, "atoms_near": "Ta -0.15 2.18 -1.26; Ta 2.28 0.49 -0.97; Ta -1.52 -1.46 1.41; Ta -1.36 1.81 1.29; Ta 0.45 -2.47 -0.83; Ta 1.14 0.36 2.37; Ta -0.50 -0.59 -2.57; Ta -2.61 0.17 -0.66; N 0.23 -2.74 1.22; N 2.44 -1.79 -1.19; Ta 2.59 -2.00 0.93; N -2.41 2.19 -1.03"}, "host_atoms_displaced_over_1_Å_at_the_start": {}, "rise_in_the_cell's_pressure_on_insertion_GPa": 1.16, "estimated_change_at_a_relaxed_volume_eV": {"solution_energy": -0.03, "barrier": -0.05}, "at_the_top": {"neighbours": {"Ta": {"count": 9, "shortest_Å": 2.44, "mean_Å": 2.71}}, "charge_e": -1.21, "volume_Å³": 17.4, "moment_μB": 0.0, "atoms_near": "Ta 0.94 -2.24 0.22; Ta -2.37 0.49 0.43; Ta 0.34 2.53 -0.19; Ta 0.78 -0.01 -2.47; Ta -0.83 -1.03 2.26; Ta 2.56 0.45 0.41; Ta -1.50 1.47 -2.05; Ta -1.59 -2.29 -1.12; Ta -0.77 2.00 2.30; N -1.94 2.49 0.09; N 2.92 -1.60 0.03; N 0.73 -2.53 2.30"}, "moving_most_across_the_top": "the guest", "at_the_end": {"neighbours": {"Ta": {"count": 9, "shortest_Å": 2.61, "mean_Å": 2.73}}, "charge_e": -1.22, "volume_Å³": 17.6, "moment_μB": 0.0}, "jump_Å": 2.73, "neighbours_left_behind": 4, "other_atoms_that_moved_over_1_Å": ["Ta 2.5", "Ta 2.4", "Ta 1.4"], "band": [[0.0, 0.0], [0.1, 0.55], [0.1, 1.18], [0.5, 1.95], [1.2, 2.33], [1.6, 2.1], [1.9, 1.54], [2.5, 1.04], [2.7, 0.64], [2.7, 0.72], [2.7, 0.76]], "band's_warnings": ["neb_end_point"], "other_bands'_tops_eV": ["2.87 (unfinished)", "3.39 (unfinished)", "3.18 (unfinished)"], "moved_with_spin": false, "rise_in_the_cell's_pressure_from_start_to_top_GPa": 0.69}}, {"cell": 2, "solution_energy_eV": {"r²SCAN": -0.69, "PBEsol": -0.91, "RPBE": -0.68}, "barrier_eV": {"r²SCAN": 2.53, "PBEsol": 2.58, "RPBE": 2.43}, "top_over_the_element_eV": {"r²SCAN": 1.83, "PBEsol": 1.67, "RPBE": 1.75}, "end_over_start_eV": {"r²SCAN": 1.82, "PBEsol": 1.97, "RPBE": 1.76}, "log10_of_the_hop's_rate_per_s": {"100 °C": {"r²SCAN": -21.3, "PBEsol": -21.9, "RPBE": -19.9, "spread": 2.0}, "400 °C": {"r²SCAN": -5.8, "PBEsol": -6.1, "RPBE": -5.1, "spread": 1.0}}, "in_r²SCAN": {"start's_distance_from_the_void_Å": 0.4, "at_the_start": {"neighbours": {"Ta": {"count": 7, "shortest_Å": 2.54, "mean_Å": 2.67}}, "charge_e": -1.04, "volume_Å³": 18.1, "moment_μB": 0.0, "atoms_near": "Ta -1.79 -1.67 -0.67; Ta 1.41 -1.70 -1.45; Ta 2.19 1.10 -1.03; Ta 2.09 -0.78 1.46; Ta -2.32 1.13 0.75; Ta -0.18 2.63 -0.72; Ta -0.82 -0.93 2.49; N 1.19 0.05 -2.60; N -1.07 1.27 2.36; N 2.41 1.24 1.35; N -2.71 -1.00 1.44; Ta 0.89 1.33 2.96; N 0.94 -2.30 2.42; Ta 0.12 -3.43 0.75; N -2.18 -0.49 -2.76; Ta -0.38 -0.95 -3.45"}, "host_atoms_displaced_over_1_Å_at_the_start": {"N": 1}, "rise_in_the_cell's_pressure_on_insertion_GPa": 1.65, "estimated_change_at_a_relaxed_volume_eV": {"solution_energy": -0.06, "barrier": -0.05}, "at_the_top": {"neighbours": {"N": {"count": 1, "shortest_Å": 1.86, "mean_Å": 1.86}, "Ta": {"count": 8, "shortest_Å": 2.46, "mean_Å": 2.78}}, "charge_e": -0.15, "volume_Å³": 15.2, "moment_μB": 0.0, "atoms_near": "N 0.75 -1.70 0.13; Ta -1.20 2.13 -0.20; Ta -2.50 -0.36 0.44; Ta -0.46 -1.83 1.86; Ta 1.82 -1.14 -1.66; Ta 1.70 1.85 -1.05; Ta -1.13 -2.62 -0.91; Ta -1.80 -0.37 -2.37; N 3.05 0.08 -0.51; Ta 0.97 2.46 1.62; Ta -1.14 0.91 2.95; N -0.07 2.77 -1.88; Ta 2.66 -1.80 0.98"}, "moving_most_across_the_top": "the guest", "at_the_end": {"neighbours": {"N": {"count": 1, "shortest_Å": 1.83, "mean_Å": 1.83}, "Ta": {"count": 8, "shortest_Å": 2.6, "mean_Å": 2.75}}, "charge_e": -0.17, "volume_Å³": 15.1, "moment_μB": 0.0}, "jump_Å": 3.39, "neighbours_left_behind": 6, "other_atoms_that_moved_over_1_Å": ["N 2.2", "Ta 1.8", "Ta 1.7"], "band": [[0.0, 0.0], [1.4, 0.55], [1.7, 2.14], [1.7, 0.82], [1.9, 2.3], [2.6, 2.39], [3.4, 1.67]], "other_bands'_tops_eV": ["2.57", "3.14 (unfinished)", "3.18 (unfinished)", "4.52 (unfinished)"], "moved_with_spin": false, "rise_in_the_cell's_pressure_from_start_to_top_GPa": 0.53}}, {"cell": 2, "solution_energy_eV": {"r²SCAN": -3.1, "PBEsol": -3.05, "RPBE": -2.82}, "barrier_eV": {"r²SCAN": 3.6, "PBEsol": 3.38, "RPBE": 3.27}, "top_over_the_element_eV": {"r²SCAN": 0.5, "PBEsol": 0.33, "RPBE": 0.44}, "end_over_start_eV": {"r²SCAN": 3.25, "PBEsol": 3.1, "RPBE": 2.94}, "log10_of_the_hop's_rate_per_s": {"100 °C": {"r²SCAN": -35.7, "PBEsol": -32.7, "RPBE": -31.2, "spread": 4.5}, "400 °C": {"r²SCAN": -13.8, "PBEsol": -12.1, "RPBE": -11.3, "spread": 2.5}}, "in_r²SCAN": {"start's_distance_from_the_void_Å": 0.2, "at_the_start": {"neighbours": {"Ta": {"count": 10, "shortest_Å": 2.52, "mean_Å": 2.72}}, "charge_e": -1.39, "volume_Å³": 17.2, "moment_μB": 0.0, "atoms_near": "Ta 1.92 -0.25 -1.62; Ta -2.26 -0.83 0.89; Ta -0.97 1.90 1.49; Ta -0.36 -2.34 -1.17; Ta 2.08 1.00 1.29; Ta 0.63 2.50 -0.60; Ta -2.24 1.17 -0.99; Ta 1.55 -1.99 1.09; Ta 0.34 -0.37 3.01; Ta -0.37 0.84 -2.97"}, "host_atoms_displaced_over_1_Å_at_the_start": {}, "rise_in_the_cell's_pressure_on_insertion_GPa": 1.19, "estimated_change_at_a_relaxed_volume_eV": {"solution_energy": -0.03, "barrier": -0.09}, "at_the_top": {"neighbours": {"Ta": {"count": 7, "shortest_Å": 2.47, "mean_Å": 2.64}}, "charge_e": -1.21, "volume_Å³": 18.5, "moment_μB": 0.0, "atoms_near": "Ta 1.10 -1.04 1.96; Ta -1.21 2.10 -0.56; Ta 0.87 -2.16 -1.02; Ta 1.05 0.96 -2.13; Ta -1.83 -0.01 1.81; Ta 2.81 0.43 0.11; Ta -1.36 -0.79 -2.54; N -1.15 1.24 -2.58; Ta 1.59 1.63 2.38; Ta -3.19 -0.68 -0.52"}, "moving_most_across_the_top": "the guest", "at_the_end": {"neighbours": {"Ta": {"count": 9, "shortest_Å": 2.44, "mean_Å": 2.69}}, "charge_e": -1.37, "volume_Å³": 17.9, "moment_μB": 0.0}, "jump_Å": 2.97, "neighbours_left_behind": 6, "other_atoms_that_moved_over_1_Å": ["Ta 1.9", "Ta 1.6"], "band": [[0.0, 0.0], [0.1, 0.21], [0.2, 0.91], [0.3, 1.74], [0.5, 2.22], [0.8, 2.6], [1.3, 3.1], [1.8, 3.48], [2.3, 3.65], [2.7, 3.54], [3.0, 3.4]], "other_bands'_tops_eV": ["4.10 (unfinished)", "4.35 (unfinished)", "4.36 (unfinished)", "4.36 (unfinished)"], "moved_with_spin": false, "rise_in_the_cell's_pressure_from_start_to_top_GPa": 1.08}}, {"cell": 3, "solution_energy_eV": {"r²SCAN": -2.31, "PBEsol": -2.3, "RPBE": -2.06}, "barrier_eV": {"r²SCAN": 2.52, "PBEsol": 2.51, "RPBE": 2.32}, "top_over_the_element_eV": {"r²SCAN": 0.21, "PBEsol": 0.21, "RPBE": 0.26}, "end_over_start_eV": {"r²SCAN": 2.35, "PBEsol": 2.43, "RPBE": 2.13}, "log10_of_the_hop's_rate_per_s": {"100 °C": {"r²SCAN": -21.1, "PBEsol": -21.0, "RPBE": -18.4, "spread": 2.7}, "400 °C": {"r²SCAN": -5.7, "PBEsol": -5.6, "RPBE": -4.2, "spread": 1.5}}, "in_r²SCAN": {"start's_distance_from_the_void_Å": 0.1, "at_the_start": {"neighbours": {"Ta": {"count": 8, "shortest_Å": 2.55, "mean_Å": 2.61}}, "charge_e": -1.36, "volume_Å³": 17.2, "moment_μB": 0.0, "atoms_near": "Ta -0.40 0.07 -2.52; Ta 1.63 1.65 -1.07; Ta -1.54 -2.01 -0.42; Ta -2.16 0.44 1.35; Ta -0.23 2.24 1.30; Ta 1.42 -2.14 -0.52; Ta -0.32 -1.60 2.11; Ta 2.27 0.06 1.49; N 0.08 2.17 -2.53; Ta -1.43 2.89 -1.16; Ta -3.01 0.53 -1.74"}, "host_atoms_displaced_over_1_Å_at_the_start": {"N": 1}, "rise_in_the_cell's_pressure_on_insertion_GPa": 1.03, "estimated_change_at_a_relaxed_volume_eV": {"solution_energy": -0.02, "barrier": -0.09}, "at_the_top": {"neighbours": {"Ta": {"count": 9, "shortest_Å": 2.48, "mean_Å": 2.77}}, "charge_e": -1.19, "volume_Å³": 18.8, "moment_μB": 0.0, "atoms_near": "Ta -0.41 2.02 -1.39; Ta -1.32 -1.36 1.78; Ta 2.39 0.23 -0.99; Ta 0.65 -2.37 -0.93; Ta -2.47 0.96 0.33; Ta 1.58 -1.54 1.65; Ta 1.59 2.24 1.01; Ta -2.28 -1.71 -1.11; Ta 0.22 0.02 -3.20; N 0.14 -3.06 1.13"}, "moving_most_across_the_top": "Ta, 2.5 Å from the guest", "at_the_end": {"neighbours": {"Ta": {"count": 9, "shortest_Å": 2.58, "mean_Å": 2.75}}, "charge_e": -1.33, "volume_Å³": 19.0, "moment_μB": 0.0}, "jump_Å": 2.28, "neighbours_left_behind": 4, "other_atoms_that_moved_over_1_Å": ["Ta 2.0", "Ta 1.2", "N 1.1"], "band": [[0.0, 0.0], [0.1, 0.06], [0.2, 0.61], [0.6, 1.71], [1.5, 2.35], [2.2, 2.47], [2.3, 2.34]], "other_bands'_tops_eV": ["4.11", "4.12", "3.85 (unfinished)", "4.07 (unfinished)", "4.72 (unfinished)"], "proposed_paths_that_gave_no_band": 1, "moved_with_spin": false, "rise_in_the_cell's_pressure_from_start_to_top_GPa": 1.29}}, {"cell": 3, "solution_energy_eV": {"r²SCAN": -0.07, "PBEsol": -0.24, "RPBE": -0.09}, "barrier_eV": {"r²SCAN": 0.8, "PBEsol": 0.64, "RPBE": 0.66}, "top_over_the_element_eV": {"r²SCAN": 0.73, "PBEsol": 0.4, "RPBE": 0.57}, "end_over_start_eV": {"r²SCAN": 0.19, "PBEsol": 0.17, "RPBE": 0.23}, "log10_of_the_hop's_rate_per_s": {"100 °C": {"r²SCAN": 2.1, "PBEsol": 4.3, "RPBE": 4.0, "spread": 2.2}, "400 °C": {"r²SCAN": 7.2, "PBEsol": 8.4, "RPBE": 8.2, "spread": 1.2}}, "in_r²SCAN": {"start's_distance_from_the_void_Å": 0.4, "at_the_start": {"neighbours": {"Ta": {"count": 8, "shortest_Å": 2.38, "mean_Å": 2.64}}, "charge_e": -1.09, "volume_Å³": 16.3, "moment_μB": 0.0, "atoms_near": "Ta 0.06 0.97 -2.17; Ta 1.47 -0.51 1.86; Ta -1.16 2.25 0.13; Ta -0.89 -2.30 0.61; Ta 2.11 -1.09 -1.41; Ta 2.27 1.61 0.21; Ta -2.57 -0.31 -1.12; Ta -1.00 0.03 2.66; N -2.48 -0.91 1.06; N 0.71 -2.72 -0.81; Ta -0.60 -2.24 -2.33; N 0.78 3.15 0.56"}, "host_atoms_displaced_over_1_Å_at_the_start": {}, "rise_in_the_cell's_pressure_on_insertion_GPa": 1.74, "estimated_change_at_a_relaxed_volume_eV": {"solution_energy": -0.07, "barrier": -0.01}, "at_the_top": {"neighbours": {"Ta": {"count": 8, "shortest_Å": 2.45, "mean_Å": 2.66}}, "charge_e": -1.15, "volume_Å³": 17.3, "moment_μB": 0.0, "atoms_near": "Ta -0.18 0.33 -2.42; Ta 1.43 -0.50 1.93; Ta -1.20 2.24 0.24; Ta -0.89 -2.29 0.87; Ta 1.95 -1.28 -1.42; Ta 2.22 1.59 0.33; Ta -2.65 -0.31 -0.89; Ta -1.03 0.03 2.76; N -2.50 -0.92 1.26; N 0.62 -2.84 -0.61; N 0.75 3.09 0.66; Ta -0.91 -2.67 -1.95"}, "moving_most_across_the_top": "Ta, 2.5 Å from the guest", "at_the_end": {"neighbours": {"Ta": {"count": 8, "shortest_Å": 2.49, "mean_Å": 2.65}}, "charge_e": -1.36, "volume_Å³": 18.4, "moment_μB": 0.0}, "jump_Å": 2.26, "neighbours_left_behind": 4, "other_atoms_that_moved_over_1_Å": ["Ta 1.8"], "band": [[0.0, 0.0], [0.1, 0.27], [0.2, 0.73], [0.3, 0.53], [0.5, 0.44], [0.9, 0.46], [1.3, 0.5], [1.8, 0.49], [2.1, 0.29], [2.3, 0.16]], "other_bands'_tops_eV": ["0.73", "1.21", "0.85 (unfinished)", "1.26 (unfinished)"], "moved_with_spin": false, "rise_in_the_cell's_pressure_from_start_to_top_GPa": 0.1}}], "run_times": ["a search for paths on the learned potential PET-MAD-S 1.6 (101 atoms): 2,828 s on 16 vCPUs (Intel Xeon).", "r²SCAN relaxations and elastic bands in our DFT code, for a guest in a void, 18 runs (101 atoms): 37 to 145 s each on one H100.", "searches for saddles and their ends with a learned potential, and not DFT, 9 runs (101 atoms): 40 to 148 s each on one shared H100.", "a search for paths on the learned potential PET-MAD-S 1.6, 2 runs (101 atoms): 698 to 1,411 s each on 4 vCPUs (AMD EPYC, Intel Xeon).", "searches for lower electronic states, and single points in r²SCAN, PBEsol and RPBE, in our DFT code, 7 runs (100 to 101 atoms): 65 to 190 s each on one H100.", "r²SCAN relaxation of an element's crystal in our DFT code (2 atoms): 6 s on 8 vCPUs (AMD EPYC).", "PBEsol relaxation of an element's crystal in our DFT code (2 atoms): 5 s on 8 vCPUs (AMD EPYC).", "RPBE relaxation of an element's crystal in our DFT code (2 atoms): 6 s on 8 vCPUs (AMD EPYC).", "searches for lower electronic states, and single points in r²SCAN, PBEsol and RPBE, in our DFT code, 2 runs (100 atoms): 51 to 53 s each on one H200."]}